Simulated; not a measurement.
{"material": "amorphous Zn₅₉Ga₂₇In₁₄ oxide", "family": "amorphous oxide semiconductors", "design": {"base": "Zn", "second": "Ga", "second_percent": 27, "third": "In", "third_percent": 14, "fourth": null, "fourth_percent": 0}, "nominal_atomic_percent": {"Ga": 12.24, "In": 6.35, "O": 54.65, "Zn": 26.76}, "method": "One cell of this glass, which learned potentials quenched from the melt and DFT then relaxed. One cell's values scatter about the glass's. Springs kept the hot anions from pairing. So fast a quench leaves more disorder than a real glass has, and the composition may really crystallise or unmix. VASP then calculated the cells in r²SCAN+rVV10 at one k-point, without spin. A cell counts as relaxed if no force is over 0.15 eV/Å. A learned potential proposes how the ions follow a strain or a field, and directions in which it slides are pinned. That can leave one cell's modulus a fifth too high. The moduli are Voigt's averages, an upper bound. Neighbours are counted within 1.32 times the cation's usual distance to its three nearest anions, and their means are over the cations. The mean bond length averages each kind of bond's median. The formation energy is from the elements' crystals and molecules, whose runs had their own cutoff and k-meshes, with no correction. The electrons' responses are plain r²SCAN's. ε∞ is from our DFT code, by perturbation theory on a 3×3×3 mesh, with the cells as VASP had relaxed them. The ions' part of κ is VASP's, with Born charges from a finite field at one k-point. The spectrum is VASP's, of independent electrons on a 3×3×3 mesh, with the empty bands raised by HSE06's shift. Tauc's line is fitted where α is 30,000 to 200,000 per cm, and no gap is given where it ends well below the cells' lowest transitions. The index is at 633 nm, from our DFT code's ε∞, with that spectrum's dispersion.", "check_against_measurements": {"summary": "Against measurements on dense films and bulk glasses of oxides and oxynitrides, this method's mean error, and its root-mean-square error in a change, were: density 1% low and 5% (45 cases); Young's modulus 18% low and 21% (29 cases); index 1% high and 3% (34 cases); dielectric constant κ 3% low and 37% (76 cases); Tauc gap 13% low and 23% (31 cases, and 1 with no value). Over amorphous materials of all sorts, they were 1% high and 2% for 50 bond lengths, and 1% high and 13% for 53 coordination numbers. No formation energy or thermal conductivity was compared. Those cases had ε∞ from VASP's finite field at one k-point, so the index and κ with our DFT code's ε∞ haven't been compared with measurements.", "properties": {"density": {"bar": "met", "least_change_taken_as_resolved": "12%"}, "Young's modulus": {"bar": "missed, with an error in a change of 21% (23% among films), against a bar of 11% and 64% for predicting no change", "least_change_taken_as_resolved": "26%"}, "refractive index": {"bar": "missed, with an error in a change of 4.1% among films, against a bar of 3.5% and 19% for predicting no change", "least_change_taken_as_resolved": "7%"}, "dielectric constant κ": {"bar": "missed, with an error in a change of 37% (45% among films), against a bar of 15% and 90% for predicting no change", "least_change_taken_as_resolved": "57%"}, "mean bond length": {"bar": "missed, with an error in a change of 2.7% among films, against a bar of 2% and 22% for predicting no change", "least_change_taken_as_resolved": "4%"}, "mean coordination number": {"bar": "missed, with an error in a change of 13% (15% among films), against a bar of 10% and 69% for predicting no change", "least_change_taken_as_resolved": "17%"}}}, "atoms_in_the_cell": {"Ga": 12, "In": 6, "O": 53, "Zn": 26}, "density_g_per_cm3": 5.654, "youngs_modulus_gpa": 82.132, "mean_coordination": 4.364, "mean_bond_length_angstrom": 1.969, "formation_energy_ev_per_atom": -1.703, "static_dielectric_constant": 14.712, "refractive_index": 2.082, "bulk_modulus_gpa": 76.801, "shear_modulus_gpa": 31.069, "electronic_dielectric_constant": 4.099, "hse06_gap_between_levels_at_gamma_ev": 2.386, "failures": [], "structure_from_the_learned_potential": {"cubic_cell_side_angstrom": 10.687, "positions_angstrom": {"Ga": [[3.132, 0.516, 4.15], [6.241, 2.225, 7.84], [5.903, 0.261, 5.521], [8.36, 1.242, 1.279], [3.629, 6.404, 5.936], [0.177, 8.764, 1.683], [9.368, 6.968, 6.546], [2.882, 3.602, 2.589], [6.552, 8.657, 0.863], [4.424, 7.666, 9.063], [8.212, 4.29, 5.95], [0.094, 3.879, 4.721]], "In": [[10.149, 6.632, 10.049], [9.239, 9.394, 4.52], [8.701, 6.713, 2.448], [9.091, 2.244, 8.861], [0.79, 0.855, 6.548], [0.795, 4.668, 7.565]], "O": [[9.44, 7.87, 0.891], [9.836, 9.999, 2.595], [4.06, 4.59, 6.285], [6.743, 7.011, 1.653], [8.291, 7.504, 4.328], [4.669, 1.018, 0.699], [3.186, 7.519, 7.418], [0.648, 5.408, 0.585], [10.059, 1.96, 1.586], [7.673, 10.601, 5.215], [6.145, 8.583, 9.719], [7.304, 10.356, 1.103], [10.451, 8.374, 5.942], [5.687, 2.011, 6.079], [2.796, 9.338, 4.556], [10.032, 5.186, 5.844], [5.967, 4.184, 1.262], [8.358, 5.636, 9.722], [3.667, 9.34, 9.572], [7.849, 3.144, 7.406], [2.834, 1.083, 5.879], [5.374, 6.319, 8.262], [5.179, 3.135, 8.995], [1.698, 9.887, 7.437], [0.021, 3.442, 9.043], [1.938, 1.094, 9.941], [10.655, 6.509, 7.958], [10.394, 0.602, 4.797], [4.902, 7.142, 4.812], [9.094, 3.18, 4.673], [3.354, 5.45, 2.371], [7.339, 1.777, 2.792], [8.748, 4.705, 1.986], [2.482, 4.596, 8.855], [5.313, 9.631, 6.639], [1.985, 6.295, 5.128], [6.865, 4.627, 4.561], [8.338, 8.271, 7.785], [0.399, 7.473, 3.05], [2.94, 3.354, 0.75], [9.882, 0.61, 7.917], [0.341, 8.591, 9.443], [7.749, 6.01, 6.633], [4.919, 9.008, 1.846], [7.945, 2.411, 10.551], [3.848, 6.782, 0.005], [1.751, 9.489, 1.116], [1.042, 4.063, 3.167], [4.954, 0.081, 3.929], [1.07, 3.103, 6.134], [3.866, 2.905, 3.944], [2.175, 1.249, 2.778], [6.58, 0.585, 8.605]], "Zn": [[7.234, 3.733, 2.827], [5.32, 3.636, 4.972], [2.529, 5.347, 0.151], [8.49, 1.445, 4.458], [4.352, 4.691, 8.271], [3.361, 8.544, 0.794], [3.011, 3.006, 5.778], [9.687, 9.487, 8.402], [5.792, 0.473, 2.198], [0.284, 0.888, 2.899], [3.42, 9.581, 6.671], [10.465, 3.87, 1.451], [1.711, 6.069, 3.118], [6.801, 9.446, 7.914], [2.684, 0.835, 0.961], [7.228, 6.556, 8.534], [1.311, 8.112, 4.744], [1.279, 7.968, 7.701], [5.08, 5.947, 1.505], [6.687, 6.642, 5.059], [7.623, 4.384, 0.214], [1.75, 9.978, 9.496], [4.497, 8.648, 3.704], [5.186, 10.631, 9.833], [1.781, 2.918, 9.753], [4.903, 2.901, 0.225]]}}, "structure_relaxed_by_dft": {"cubic_cell_side_angstrom": 10.616, "positions_angstrom": {"Ga": [[3.161, 0.634, 4.12], [6.216, 2.202, 7.797], [5.882, 0.242, 5.497], [8.346, 1.178, 1.263], [3.577, 6.361, 5.883], [0.116, 8.745, 1.585], [9.274, 6.954, 6.444], [2.833, 3.514, 2.575], [6.588, 8.524, 0.847], [4.391, 7.608, 8.993], [8.135, 4.272, 5.919], [0.083, 3.853, 4.674]], "In": [[10.052, 6.586, 9.988], [9.208, 9.335, 4.456], [8.692, 6.635, 2.489], [9.03, 2.231, 8.857], [0.776, 0.852, 6.512], [0.744, 4.652, 7.515]], "O": [[9.259, 7.835, 0.869], [9.7, 9.998, 2.505], [4.042, 4.557, 6.22], [6.715, 6.916, 1.734], [8.267, 7.441, 4.37], [4.619, 1.002, 0.705], [3.141, 7.473, 7.37], [0.664, 5.451, 0.635], [10.044, 1.938, 1.474], [7.652, 10.485, 5.231], [6.156, 8.433, 9.631], [7.253, 10.268, 0.986], [10.413, 8.352, 5.892], [5.67, 2.001, 6.031], [2.765, 9.344, 4.491], [9.951, 5.17, 5.785], [5.919, 4.132, 1.304], [8.282, 5.581, 9.659], [3.69, 9.301, 9.519], [7.814, 3.132, 7.381], [2.837, 1.07, 5.898], [5.328, 6.267, 8.163], [5.095, 3.065, 8.933], [1.657, 9.805, 7.389], [10.602, 3.492, 9.055], [1.832, 1.085, 9.866], [10.542, 6.488, 7.906], [10.35, 0.6, 4.739], [4.84, 7.115, 4.761], [9.008, 3.158, 4.629], [3.337, 5.378, 2.417], [7.322, 1.703, 2.782], [8.73, 4.65, 1.979], [2.45, 4.578, 8.76], [5.269, 9.551, 6.618], [1.931, 6.26, 5.064], [6.814, 4.614, 4.505], [8.32, 8.225, 7.722], [0.328, 7.454, 2.993], [2.908, 3.35, 0.715], [9.808, 0.628, 7.869], [0.349, 8.538, 9.472], [7.659, 5.977, 6.605], [4.939, 8.947, 1.816], [7.841, 2.389, 10.508], [3.837, 6.737, 0.021], [1.759, 9.442, 1.178], [1.02, 4.027, 3.121], [4.95, 0.08, 3.898], [1.038, 3.072, 6.11], [3.825, 2.803, 3.947], [2.165, 1.321, 2.731], [6.607, 0.57, 8.559]], "Zn": [[7.235, 3.661, 2.817], [5.284, 3.604, 4.898], [2.527, 5.313, 0.127], [8.431, 1.417, 4.468], [4.333, 4.65, 8.219], [3.356, 8.492, 0.805], [2.997, 2.987, 5.835], [9.655, 9.436, 8.369], [5.781, 0.43, 2.159], [0.296, 0.91, 2.854], [3.377, 9.536, 6.593], [10.421, 3.835, 1.367], [1.651, 6.033, 3.029], [6.784, 9.371, 7.85], [2.653, 0.789, 0.929], [7.169, 6.556, 8.5], [1.317, 8.091, 4.671], [1.243, 7.902, 7.64], [5.043, 5.894, 1.593], [6.608, 6.608, 5.035], [7.553, 4.352, 0.237], [1.783, 9.9, 9.406], [4.459, 8.624, 3.662], [5.239, 10.557, 9.805], [1.772, 2.906, 9.671], [4.87, 2.879, 0.242]]}}, "run_times": ["r²SCAN response to a field in our DFT code, 4 runs (97 atoms): 25 to 27 s each on one H100."]}